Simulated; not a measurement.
{"formula": "YScPdAu", "space_group": "F-43m", "property": "Bader charges", "method": {"name": "r²SCAN, with Bader's analysis of the density", "program": "our DFT code", "known_error": "In our tests on over 100 crystals, our DFT code's and VASP's mean charges of an element differed by 0.01 e in the median, and by about 0.3 e at most, in perchlorates, where our DFT code's match a calculation with all the electrons."}, "notes": ["A Bader charge is not an oxidation state: in a salt it's usually smaller, and in an alloy it also counts how the atoms share the space.", "Our own script averages the atoms' charges, and gives any maximum of the density on a bond between two like atoms of a non-metal or metalloid to those atoms.", "Electrons between the atoms, as in an electride, count as an atom's unless the density has a maximum there.", "The values leave out spin–orbit coupling."], "values": {"mean_charges_e": {"Y": 1.72, "Sc": 1.6, "Pd": -1.54, "Au": -1.78}, "mean_basin_volumes_Å3": {"Y": 14.7, "Sc": 11.8, "Pd": 26.4, "Au": 29.1}}, "structure": {"cell": {"a": 6.897}, "sites": [["Y", "4a", 0, 0, 0], ["Sc", "4b", 0.5, 0.5, 0.5], ["Pd", "4c", 0.25, 0.25, 0.25], ["Au", "4d", 0.75, 0.75, 0.75]], "relaxed_in": "r²SCAN", "starting_structure": "a calculated one from the Alexandria database"}, "ground_state": {"method": "r²SCAN", "program": "our DFT code", "energy_above_hull_meV_per_atom": 78, "magnetic_order": "none"}, "run_times": {"this_property": ["Our DFT code, r²SCAN single point with Bader charges (4 atoms, 14×14×14 k-mesh): 9 s on 4 vCPUs (AMD EPYC)."]}}